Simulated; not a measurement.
{"formula": "ZnGeN2", "space_group": "Pna2_1", "property": "point defect", "of": {"defect": "interstitial N"}, "method": {"name": "HSE06 supercell at one k-point, with the atoms held where r²SCAN left them after a search in PBEsol, and corrected for its size", "program": "VASP 6.6.1, with our DFT code for the band gap and the permittivities, and pydefect 0.10.1 for the correction", "known_error": "This sort of defect wasn't checked systematically, but donors' levels deeper than 0.1 eV were 0.3 eV from measured ones on average, and anion vacancies' 0.5 eV."}, "notes": ["Charges from +3 to −3 were calculated, in a supercell of 64 atoms whose images lie 9.9 Å apart. There, at one k-point, VASP relaxed 24 defect structures with PBEsol, and then, with r²SCAN, the best at each charge that the defect held. A relaxation stops, often at its first step in the second functional, once it is predicted to gain under 4 meV more in the first or 8 meV in the second, and that gain is counted. One that runs out of steps may have up to 50 meV left. The size correction (after Kumagai and Oba) uses a static permittivity of 9.6 to 10.5 by axis.", "Each charge's spin was chosen in PBEsol, at a k-point that splits degenerate levels, so a higher one may be the true one. Only a few of its possible places were calculated, so a lower one may have been missed. Only the nearest neighbours are listed, so longer bonds may be left out.", "The remaining notes are on the crystal's structure and ground state.", "The gap in r²SCAN is typically 20 to 30% too narrow, by our tests."], "caution": "Some of these results are doubtful; see the notes after them.", "structure": {"cell": {"a": 5.447, "b": 6.425, "c": 5.187}, "sites": [["Zn", "4a", 0.0837, 0.1245, 0], ["Ge", "4a", 0.0766, 0.6254, 0.0009], ["N", "4a", 0.0661, 0.61, 0.3596], ["N", "4a", 0.0979, 0.1403, 0.393]], "relaxed_in": "r²SCAN", "starting_structure": "a measured one from the Crystallography Open Database"}, "values": {"host_band_gap_eV": 3.25, "stable_charges": [2, 1, 0, -1], "transition_levels": [{"charges": "+2/+1", "above_valence_band_eV": 0.87, "below_conduction_band_eV": 2.39}, {"charges": "+1/0", "above_valence_band_eV": 1.57, "below_conduction_band_eV": 1.68}, {"charges": "0/-1", "above_valence_band_eV": 2.68, "below_conduction_band_eV": 0.57}]}, "ground_state": {"method": "r²SCAN", "program": "our DFT code", "energy_above_hull_meV_per_atom": 0, "magnetic_order": "none"}, "notes_on_the_results": {"notes": ["VASP then ran HSE06 on five of the defect's structures and on the perfect cell, with the atoms held. Those are the states that were stable in r²SCAN or might become so, and the hybrid hasn't tested any other charge. The valence-band top is the perfect cell's highest level, moved by r²SCAN's step from its k-point to the true top, and the gap of 3.3 eV is HSE06's by our DFT code.", "As the Fermi level rises through the gap, the defect's charge goes from +2 to +1, then 0, then −1. (+2/+1) lies 0.87 eV above the valence-band top and 2.39 eV below the conduction-band bottom. (+1/0) lies 1.57 eV above the valence-band top and 1.68 eV below the conduction-band bottom. (0/−1) lies 2.68 eV above the valence-band top and 0.57 eV below the conduction-band bottom.", "Counting from the valence-band top, the study from r²SCAN's energies, in the same gap, has (+2/+1) at 0.94 eV; (+1/0) at 1.64 eV; (0/−1) at 2.73 eV.", "At a charge of −1, it has 1 N at 1.43 Å. At a charge of 0, with one unpaired electron and 77% of the atoms' spin on two N, it has 1 N at 1.35 Å. At a charge of +1, it has 1 N at 1.26 Å. At a charge of +2, with one unpaired electron and 58% of the atoms' spin on one N, it has 1 N at 1.20 Å.", "At a charge of +1, HSE06 leaves a force of 1.4 eV/Å, net of any in the perfect cell, on an atom, so that state might gain up to some tenths of an eV by relaxing.", "HSE06 often makes so wide a gap too narrow, by a few tenths of an eV or, in the widest, by over 2 eV, so levels may lie further from one edge or both than is given, and one just inside the true gap may be missed."]}, "run_times": {"this_property": ["Our DFT code, r²SCAN single point (16 atoms, 54 k-points): 8 s on 4 vCPUs (AMD EPYC).", "Our DFT code, HSE06 single point (16 atoms, 54 k-points): 57 s on 16 vCPUs (Intel Xeon).", "Our DFT code, r²SCAN single point with band energies (16 atoms, 108 k-points, bands at 4 k-points): 30 s on 4 vCPUs (Intel Xeon).", "Our DFT code, r²SCAN DFPT Γ-point phonons, permittivity and Born charges with their ground state (16 atoms, 96 k-points, 800-point k-mesh for the field's response in a reduced basis): 14 min on 16 vCPUs (AMD EPYC).", "pydefect, finite-size charge corrections, 36 runs: 2 to 3 s each on 4 vCPUs (AMD EPYC), summing to 76 s.", "Its runs, timed or not, include those on the perfect crystal, and the semilocal search for the defect's structures."]}}